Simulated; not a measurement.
{"formula": "LaNiCu2Al4", "space_group": "R-3m", "property": "relaxed structure and formation energy", "method": {"name": "r²SCAN", "program": "dft", "known_error": "On alloys and other crystals with few anions or none in our tests, it missed measured formation enthalpies by 0.05 eV per atom and volumes by 1.5% on average. Its competing phases and elements may have used any of our builds. Put on one zero, their energies agreed within 0.13 meV per atom in nine of ten, but about one magnetic run in fifty ended in another state."}, "notes": ["A learned potential took the relaxation's first steps, and DFT finished it. No distortion of lower symmetry was looked for, except any that an order of spins or orbitals brings, so the crystal may be unstable against one.", "The hull is built from a list of measured and predicted phases of these elements, in the same method. Most of those were relaxed by a learned potential and then loosely by DFT, which in a few left the potential's cell as it was.", "In our tests the cohesive energies of 22 transition metals missed by 0.4 eV per atom on average, and a compound carries its elements' errors in proportion.", "The states at the Fermi level are averaged over about 0.1 eV.", "A label such as Al1 counts that element's sites, in the structure's order.", "The formation energy is relative to double hcp La, ferromagnetic fcc Ni, fcc Cu and fcc Al.", "Our list of phases has no other structure of this formula, so none was compared."], "structure": {"cell": {"a": 4.129, "c": 27.255}, "sites": [["La", "3a", 0, 0, 0], ["Ni", "3b", 0, 0, 0.5], ["Cu", "6c", 0, 0, 0.2312], ["Al", "6c", 0, 0, 0.1355], ["Al", "6c", 0, 0, 0.4112]], "relaxed_in": "r²SCAN", "before_relaxation": {"source": "a calculated one from the Alexandria database", "space_group": "R-3m", "cell": {"a": 4.167, "c": 27.146}, "sites": [["La", "3a", 0, 0, 0], ["Ni", "3b", 0, 0, 0.5], ["Cu", "6c", 0, 0, 0.2328], ["Al", "6c", 0, 0, 0.1351], ["Al", "6c", 0, 0, 0.4101]]}}, "values": {"formation_energy_eV_per_atom": -0.431, "energy_above_hull_meV_per_atom": 101, "cohesive_energy_eV_per_atom": 4.27, "band_gap_eV": 0.0, "states_at_fermi_level_per_eV_per_atom": 0.36, "unenhanced_sommerfeld_coefficient_mJ_per_K2_per_mol_of_atoms": 0.85, "density_g_per_cm3": 5.36, "volume_Å3_per_atom": 16.76, "magnetic_order": "none", "dimensions_of_bonding": 3, "is_polar": false, "nearest_neighbours_Å": {"Ni–Al": 2.42, "Cu–Al": 2.47, "La–Al": 3.19}, "neighbours": {"La": "6 Al at 3.19 Å and 6 Cu at 3.67 Å", "Ni": "8 Al (2 at 2.42 and 6 at 2.53 Å) [cube]", "Cu": "7 Al (3 at 2.47, 3 at 2.55 and 1 at 2.61 Å), 3 Ni at 2.96 Å and 3 La at 3.67 Å", "Al1": "3 Ni at 2.53 Å, 4 Cu (3 at 2.55 and 1 at 2.61 Å) and 6 Al (3 at 2.85 and 3 at 2.93 Å)", "Al2": "1 Ni at 2.42 Å, 3 Cu at 2.47 Å, 3 Al at 2.85 Å and 3 La at 3.19 Å"}, "lowest_mixture_of_other_formulas": [{"formula": "LaCu2Al3", "space_group": "P6/mmm", "share_of_atoms": 0.75, "formation_energy_eV_per_atom": -0.484, "structure_is_by_analogy": true}, {"formula": "NiAl", "space_group": "Pm-3m", "share_of_atoms": 0.25, "formation_energy_eV_per_atom": -0.676, "structure_is_from": "the Materials Project"}], "energy_above_that_mixture_meV_per_atom": 101}, "notes_on_the_results": {"notes": ["No lower state came from starting with parallel or opposed spins."]}, "run_times": {"relaxation_and_ground_state": ["The learned potential PET-OMat, first guess at the structure, which DFT may not use (8 atoms): 10 s on 4 vCPUs (AMD EPYC).", "r²SCAN single point, 7 runs (8 atoms): from 6 s (338 k-points, light settings) to 18 s (722 k-points) on 4 vCPUs, summing to 79 s.", "r²SCAN single point, 3 runs (16 atoms, spin-polarised, light settings): from 8 s (169 k-points) to 30 s (196 k-points) on 16 vCPUs, summing to 52 s.", "r²SCAN relaxation, 2 runs (8 atoms): 5 s (392 k-points, 5 steps) and 13 s (722 k-points, 4 steps) on 16 vCPUs.", "r²SCAN single point with band energies (8 atoms, 432 k-points, bands at 208 k-points): 7 s on 16 vCPUs (AMD EPYC).", "Together these used 26 vCPU-minutes."]}}